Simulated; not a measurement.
{"formula": "KAu(SO4)2", "space_group": "C2/c", "property": "Seebeck coefficient against doping and temperature", "of": {"carriers": "electrons"}, "method": {"name": "Boltzmann equation at a constant relaxation time, on HSE06's bands with spin–orbit coupling, as our own script fitted them to its levels and r²SCAN's", "program": "The DFT code and BoltzTraP2 26.3.1", "known_error": "In our only tests with gaps over 1 eV in r²SCAN, on three oxides and TiCoSb, whose gaps reach 2.2 eV, it fell short of all 14 measured coefficients, typically by a third. Our checks add no k-points between the lines that a note describes, so a value can occasionally be off by several times what they show, above all where many bands cross near an edge, as in a supercell."}, "notes": ["Each mass is that of one parabolic band with as many electrons and the same conductivity or Seebeck coefficient.", "While one sign of carrier conducts, the coefficient depends on how the relaxation time changes with energy, and not on its length. The second set of values has scattering in proportion to the density of states, which in doped crystals missed measurements by more, nearly always falling short, and sometimes had the wrong sign.", "Doping only moves the Fermi level in the static crystal's bands, which is crude at 10²¹ per cm³. Phonon drag and polarons are left out, and whether the crystal can be so doped or so heated isn't calculated.", "The remaining notes are on the crystal's structure and ground state.", "In our tests on compounds of Rh, Ir, Pd, Pt or Au with oxygen or a halogen, the gap in r²SCAN was typically 30 to 50% narrower than HSE06's, which may itself be too wide."], "caution": "Some of these results are doubtful; see the notes after them.", "structure": {"cell": {"a": 11.157, "b": 7.267, "c": 9.462, "beta": 118.41}, "sites": [["K", "4e", 0, 0.4759, 0.25], ["Au", "4a", 0, 0, 0], ["S", "8f", 0.199, 0.0174, 0.861], ["O", "8f", 0.1142, 0.112, 0.2171], ["O", "8f", 0.1479, 0.2017, 0.8207], ["O", "8f", 0.1581, 0.4881, 0.5844], ["O", "8f", 0.1731, 0.064, 0.495]], "relaxed_in": "r²SCAN", "starting_structure": "a measured one from the Crystallography Open Database"}, "values": {"net_doping_per_cm3": [1e+18, 1e+19, 1e+20, 1e+21], "seebeck_coefficient_microvolt_per_K": {"300 K": [-742, -544, -346, -151], "600 K": [-781, -583, -384, -180], "900 K": [-796, -598, -399, -195]}, "seebeck_coefficient_with_scattering_by_density_of_states_microvolt_per_K": {"300 K": [-732, -534, -339, -169], "600 K": [-802, -604, -406, -206], "900 K": [-820, -621, -422, -219]}, "seebeck_coefficient_by_axis_microvolt_per_K": {"best conducting": {"300 K": [-751, -552, -354, -157], "600 K": [-786, -588, -389, -184], "900 K": [-799, -601, -402, -198]}, "second": {"300 K": [-674, -476, -277, -73], "600 K": [-716, -517, -318, -113], "900 K": [-737, -539, -340, -135]}, "third": {"300 K": [-676, -478, -279, -72], "600 K": [-711, -513, -313, null], "900 K": [null, null, null, null]}}, "conductivity_over_relaxation_time_1e18_per_ohm_m_s": {"300 K": [0.0056, 0.056, 0.55, 5.3], "600 K": [0.0049, 0.049, 0.49, 4.7], "900 K": [0.0044, 0.044, 0.44, 4.2]}, "conductivity_over_relaxation_time_by_axis_1e18_per_ohm_m_s": {"best conducting": {"300 K": [0.015, 0.15, 1.5, 15], "600 K": [0.014, 0.14, 1.4, 13], "900 K": [0.013, 0.13, 1.3, 12]}, "second": {"300 K": [0.0013, 0.013, 0.13, 0.83], "600 K": [0.00067, 0.0067, 0.065, 0.5], "900 K": [0.00045, 0.0045, 0.044, 0.36]}, "third": {"300 K": [0.00061, 0.0061, 0.058, 0.39], "600 K": [0.00031, 0.0031, 0.03, null], "900 K": [null, null, null, null]}}, "fermi_level_above_the_conduction_band_bottom_eV": {"300 K": [-0.16, -0.1, -0.04, 0.03], "600 K": [-0.37, -0.25, -0.13, 0.0], "900 K": [-0.59, -0.41, -0.23, -0.03]}, "conductivity_mass_in_electron_masses": {"300 K": [5.1, 5.1, 5.1, 5.3], "600 K": [5.7, 5.7, 5.7, 6.0], "900 K": [6.4, 6.4, 6.4, 6.7]}, "seebeck_mass_in_electron_masses": {"300 K": [6.9, 6.9, 6.8, 6.1], "600 K": [4.6, 4.6, 4.6, 4.0], "900 K": [3.5, 3.5, 3.4, 3.1]}, "highest_power_factor_over_relaxation_time_1e10_W_per_m_K2_s": {"300 K": 12, "600 K": 15, "900 K": 16}, "doping_at_that_power_factor_per_cm3": {"300 K": 8e+20, "600 K": 9e+20, "900 K": 1e+21}, "seebeck_coefficient_at_that_power_factor_microvolt_per_K": {"300 K": -174, "600 K": -191, "900 K": -195}, "gap_of_these_bands_eV": 3.24}, "ground_state": {"method": "r²SCAN", "program": "dft", "energy_above_hull_meV_per_atom": 0, "magnetic_order": "none"}, "notes_on_the_results": {"notes": ["The electrons are so heavy that they may hop rather than move in bands, which the calculation assumes.", "The bands are r²SCAN's, corrected by a fit to HSE06's own levels at 36 k-points. Near the edges the fit misses a point that is left out of it by about 3 meV, on average.", "The bands have a gap of 3.24 eV, against a gap of 1.97 eV in r²SCAN with spin–orbit coupling.", "Within 0.3 eV of their bottom, the conduction bands have minima at Γ (one valley).", "The sums count the calculated bands' states within 1.2 eV of the band edges, with BoltzTraP2's limit on the Fermi function's argument (fd._FD_XMAX) set to 60. For the second set, our script finds the mean squared velocity at each energy in bins of 0.005 meV, on up to eight randomly shifted k-meshes.", "BoltzTraP2 interpolated the bands from 1,106 k-points that symmetry leaves distinct, and misses further points near the edges by about 1 meV. The crystal's lattice planes lie up to 8.3 Å apart, so each k-point near a band edge was put on a line of 16 across the zone, at right angles to those planes. As a check, the sums were repeated with lines of half as many, and with a Fourier series that is smoother from one line to the next, each time with other random shifts. That changes the given tables of Seebeck coefficients and conductivities by 4% or less, with a coefficient's size taken as at least 86 μV/K and at most 500. The values along an axis are null wherever it conducts under 2% as well as the best, since the fit's errors of a few meV can exceed the bands' own dispersion along it.", "The values without an axis are for grains of all orientations side by side. In so low a symmetry the axes are the conductivity's principal ones, which are found anew at each doping and temperature. It can conduct under 5% as well along the second and along the third as it does at best, so the coefficient there is of little use.", "The highest power factor is sought among the dopings of 10¹⁷ to 10²¹ per cm³ that give the coefficient the carriers' own sign, and leave the Fermi level within 0.5 eV of the gap. At 900 K it is still rising at one of those limits."]}, "run_times": {"this_property": ["r²SCAN+SOC single point with band energies, 5 runs (24 atoms, 36 k-points): from 31 s (bands at 6 k-points) to 68 s (bands at 66 k-points) on 16 vCPUs, summing to 4.1 min.", "Gaussian-process model of a hybrid's correction to the bands, 3 runs: 1 to 2 s each on 4 vCPUs (AMD EPYC), summing to 4 s.", "HSE06+SOC single point with band energies, 4 runs (24 atoms, 15 k-points, light settings): from 98 s (bands at 6 k-points) to 2.3 min (bands at 9 k-points) on 32 vCPUs (Intel Xeon), summing to 7.6 min.", "r²SCAN+SOC single point with band energies, 11 runs (24 atoms, 36 k-points): from 63 s to 2.9 min (both of those: bands at 83 k-points) on 16 vCPUs (Intel Xeon), summing to 23 min.", "BoltzTraP2, band interpolation and Boltzmann transport, 3 runs (24 atoms, 14 bands): from 35 s (562 irreducible k-points) to 41 s (1,106 irreducible k-points) on 4 vCPUs (Intel Xeon), summing to 1.9 min.", "BoltzTraP2, band interpolation and search for valleys (24 atoms, 14 bands, 201 irreducible k-points): 3 s on 4 vCPUs (Intel Xeon).", "Together these used 11 vCPU-hours."]}}